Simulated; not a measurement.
{"formula": "Ba2MgAu4Sn3", "space_group": "P-4m2", "property": "Mössbauer parameters", "of": {"nucleus": "197Au"}, "method": {"name": "r²SCAN", "program": "dft", "known_error": "Those of linear gold(I) were 11 to 38% too small, and those of square-planar gold(III) up to 1.9 mm/s off, most of all where the measured one is near zero."}, "notes": ["Spin–orbit coupling is left out, which can move the gradients at and beside Au and Sn. In our tests it moved some heavy elements' by next to nothing, and Bi's in Bi₂Se₃ by over half.", "The line was fitted to shifts from −1.47 to +2.45 mm/s, so one outside that range may be further off."], "values": {"sites": {"Au1": {"isomer_shift_mm_per_s": null, "quadrupole_splitting_mm_per_s": -0.52, "Vzz_1e21_V_per_m2": -4.89, "asymmetry": 0, "Vzz_axis": "along c"}, "Au2": {"isomer_shift_mm_per_s": null, "quadrupole_splitting_mm_per_s": -0.45, "Vzz_1e21_V_per_m2": -4.21, "asymmetry": 0, "Vzz_axis": "along c"}, "Au3": {"isomer_shift_mm_per_s": null, "quadrupole_splitting_mm_per_s": 2.36, "Vzz_1e21_V_per_m2": 21.7, "asymmetry": 0.39, "Vzz_axis": "at right angles to c"}}}, "structure": {"cell": {"a": 4.817, "c": 11.159}, "sites": [["Ba", "2g", 0, 0.5, 0.2596], ["Mg", "1a", 0, 0, 0], ["Au", "1c", 0.5, 0.5, 0.5], ["Au", "1d", 0, 0, 0.5], ["Au", "2g", 0, 0.5, 0.8756], ["Sn", "1b", 0.5, 0.5, 0], ["Sn", "2g", 0, 0.5, 0.6278]], "relaxed_in": "r²SCAN", "starting_structure": "a calculated one from the Alexandria database"}, "ground_state": {"method": "r²SCAN", "program": "dft", "energy_above_hull_meV_per_atom": 13, "magnetic_order": "none"}, "notes_on_the_results": {"notes": ["The parameters are for atoms at rest. Velocities are for the γ ray of 77.3 keV. The splitting has the sign of eQVzz, for the ground level's tabulated quadrupole moment Q of +547 mb (Stone, IAEA, INDC(NDS)-0833, 2021). A site's number counts its element's sites in the structure's order.", "At Au1 the isomer shift comes out as +3.06 mm/s.", "At Au2 the isomer shift comes out as +2.96 mm/s.", "At Au3 the isomer shift comes out as +4.34 mm/s.", "By Löwdin's projections in the DFT code, Au1's d orbitals hold 9.66 electrons, and dxy + dx²−y² − (dxz + dyz)/2 − dz² is +0.02, with z along the axis of Vzz; Au2's d orbitals hold 9.66 electrons, and dxy + dx²−y² − (dxz + dyz)/2 − dz² is +0.01, with z along the axis of Vzz; Au3's d orbitals hold 9.68 electrons, and dxy + dx²−y² − (dxz + dyz)/2 − dz² is −0.03, with z along the axis of Vzz. These counts move charge from anions to cations, so they compare only between sites with like neighbours, and to about 0.03 electron. A positive imbalance makes Vzz more positive, but uneven p orbitals, which aren't counted, often outweigh it.", "The isomer shift is against a source in Pt, from the density at the nucleus by a straight line that is fitted to the measured shifts of 12 sites. It misses those by nearly a fifth of their range, so the shift isn't given as a value."]}, "run_times": {"this_property": ["r²SCAN single point with electric field gradients (10 atoms, 1,440 k-points): 96 s on 4 vCPUs (Intel Xeon).", "r²SCAN single point with electric field gradients on a coarser k-mesh as a check (10 atoms, 726 k-points): 94 s on 4 vCPUs (Intel Xeon).", "r²SCAN single point (10 atoms, 384 k-points): 53 s on 4 vCPUs (AMD EPYC).", "Together these used 16 vCPU-minutes."]}}